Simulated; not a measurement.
{"material": "amorphous SiO₂/largely crystalline HfO₂ with an oxide layer of 75% Ba and 25% B", "family": "dipole layers between amorphous silica and largely crystalline hafnia", "design": {"dopant": "B", "codopant": "Ba", "share": 75}, "added_cations_1e14_per_cm2": {"B": 1.81, "Ba": 5.44}, "method": "Learned potentials made this structure. NEP89 quenched the two films, and PET-MAD relaxed them, and then, with every mass set to 25 u, melted the middle of the stack at 5000 K, held it at 3200 K for 4.5 ps, cooled it to 1400 K in 9 ps and then to 100 K, and relaxed it. r²SCAN at 500 eV (PAW, Γ point, dipole correction) then relaxed it for up to 12 steps, towards 0.12 eV/Å. Atoms tagged 0 stayed where the potentials put them, and those tagged 2 moved as one body. The undoped stacks' and crystalline oxides' values were calculated beforehand in the DFT code, with the same PAW files. A threshold shift is the vacuum step of a blank, which is the same stack with a layer of HfO₂, less this stack's.", "check_against_measurements": "This method missed its check: for six elements, differences between mean shifts were 0.32 V off, where 0.25 was allowed and predicting no change gives 0.44. That supports a large change's direction, and not its size. The other quantities are unchecked. No measured shift was compared for B. No measured shift was compared for Ba.", "limits": "There is no silicon channel, gate metal or fixed charge, and the layer was put at the interface by hand. The potentials have no explicit long-range electrostatics. PET-MAD's energies favour large dipoles more than r²SCAN's do, so it probably exaggerates differences between layers. The slab's free faces can set its gap. The melt's height is fixed by an assumed volume for each oxide, which the added thickness mostly repeats.", "note": "This is one small glass. Its step scatters from glass to glass by 0.6 to 1.2 V, depending on the layer, so only the mean of many is a prediction. A state's shares are as the DFT code divides it among the atoms, and another division would give other shares.", "zero_of_the_shifts": "The blank only adds HfO₂ to HfO₂, which should shift nothing, yet its vacuum step lies 0.26 ± 0.05 V from that of the stack with no layer, for an unknown cause. So the zero of these shifts is unsure by about that much, and those from the blank were mostly more negative than the measured ones.", "threshold_shift_of_all_cells_V": {"mean": -1.201, "standard_error": 0.093, "cells": 127, "mean_from_the_stack_with_no_layer": -0.94}, "r2SCAN": {"vacuum_step_hafnia_less_silica_eV": -0.351, "slab_gap_eV": 4.11, "highest_filled_state_shares": {"Si": 0.0, "O": 0.93, "Hf": 0.06, "Ba": 0.0, "B": 0.0}, "lowest_empty_state_shares": {"Si": 0.0, "O": 0.42, "Hf": 0.58, "Ba": 0.0, "B": 0.0}, "threshold_shift_V": -0.27, "largest_force_left_eV_per_angstrom": 0.073, "dopants": {"B": {"effective_coordination_number": 2.92, "oxygen_bond_angstrom": 1.373, "share_of_its_oxygens_on_Si": 0.33, "share_of_its_oxygens_on_Hf": 0.33}, "Ba": {"effective_coordination_number": 5.24, "oxygen_bond_angstrom": 2.683, "share_of_its_oxygens_on_Si": 0.43, "share_of_its_oxygens_on_Hf": 0.7}}, "Si_O_Si_bridges": 42, "oxygens_on_one_Si": 12, "O_O_bonds": 0}, "structure_from_the_learned_potentials": {"cell_angstrom": [10.5, 10.5, 30.0], "elements": "Si O O Si Si O O O O Si O O O Si O Si O Si O O O O Si O Si Si Si Si O O Si O O O Si Si Si Si O O O O Si O O O Si O O O O O O O O Si O O O O O O O O O Si O Si O Si O Si O O O Hf O O Hf O Hf Hf Hf O O Hf Hf O Hf O O O Hf O Hf O O O O O Hf Hf O O Hf O Hf O O O O O O Hf Hf O O Hf O O O O O Hf O Hf O O O Hf O Hf O O O Hf Hf O O Hf O O O O Ba Ba O B O O O Ba O O B Ba Ba Ba O O O", "tags": "01111010111010101101110001110011001101001000010100111111110111100010000121221121212121122221121111212221221111211112212212112222221221121211212111111111111111111", "positions_angstrom": [[6.169, 8.598, 8.698], [0.492, 10.398, 11.802], [9.798, 3.17, 9.931], [9.529, 10.065, 11.234], [7.149, 1.913, 17.298], [3.147, 6.063, 6.939], [0.667, 3.113, 12.145], [7.966, 6.501, 6.195], [5.489, 8.04, 10.06], [2.05, 4.372, 15.773], [8.8, 4.273, 12.221], [3.481, 0.656, 8.358], [2.958, 5.146, 11.086], [1.668, 5.991, 7.629], [7.763, 6.874, 10.693], [1.436, 3.488, 6.33], [2.536, 9.552, 13.258], [1.772, 0.323, 12.656], [7.749, 8.847, 8.889], [8.376, 10.263, 12.366], [5.058, 1.159, 10.378], [2.114, 3.795, 14.231], [9.06, 3.06, 6.675], [9.16, 4.525, 7.32], [2.323, 1.757, 8.546], [10.07, 4.017, 11.303], [4.372, 4.783, 11.738], [1.783, 6.195, 10.712], [2.502, 4.258, 5.317], [5.231, 5.897, 5.539], [8.664, 7.745, 9.652], [0.347, 5.461, 10.974], [0.892, 1.212, 9.068], [1.892, 6.64, 9.109], [6.188, 6.937, 11.023], [0.906, 2.832, 13.721], [6.396, 6.218, 6.683], [5.135, 6.715, 13.76], [6.425, 4.864, 7.62], [9.197, 1.808, 7.709], [0.596, 5.103, 15.999], [5.918, 7.503, 7.538], [6.14, 3.351, 7.043], [2.119, 2.193, 6.994], [5.834, 2.175, 8.113], [2.984, 2.726, 9.695], [3.899, 4.96, 5.966], [5.97, 7.416, 12.552], [10.445, 3.09, 5.735], [4.702, 3.563, 6.294], [3.826, 7.605, 14.063], [2.044, 7.382, 11.825], [1.826, 3.065, 16.762], [10.083, 3.06, 14.615], [5.53, 5.471, 10.835], [2.331, 7.942, 13.363], [2.848, 1.115, 11.773], [9.091, 0.625, 10.089], [7.493, 2.953, 6.16], [4.524, 3.182, 11.836], [1.226, 7.533, 14.41], [9.698, 8.573, 10.578], [1.324, 1.265, 13.887], [9.209, 6.753, 8.527], [0.376, 6.528, 6.708], [5.028, 0.92, 8.777], [8.292, 2.56, 16.337], [9.854, 1.72, 9.191], [5.696, 10.062, 8.277], [9.309, 6.097, 7.078], [1.32, 4.409, 7.69], [3.815, 2.048, 10.935], [7.334, 10.162, 22.866], [0.582, 2.452, 19.79], [2.08, 2.427, 24.631], [5.584, 3.798, 23.156], [3.425, 2.742, 18.792], [2.222, 4.271, 21.086], [3.836, 6.382, 24.259], [2.146, 8.579, 21.009], [2.084, 3.797, 23.158], [5.762, 7.346, 19.199], [9.083, 9.048, 23.159], [5.692, 1.152, 20.308], [5.587, 5.236, 24.682], [7.044, 10.044, 19.8], [0.286, 4.567, 20.222], [7.333, 7.636, 22.674], [0.336, 6.383, 24.259], [0.331, 7.635, 22.674], [9.084, 7.678, 24.632], [4.759, 5.848, 20.168], [1.836, 1.449, 18.396], [5.586, 10.487, 24.681], [10.17, 3.245, 16.725], [1.462, 6.269, 19.739], [6.96, 5.715, 18.928], [9.049, 3.747, 21.054], [2.081, 7.677, 24.634], [5.671, 7.228, 17.095], [2.083, 9.047, 23.16], [7.336, 6.383, 24.258], [3.829, 7.635, 22.675], [7.987, 6.706, 16.5], [0.334, 1.134, 24.256], [0.334, 10.161, 22.868], [0.222, 8.094, 20.207], [5.59, 3.631, 21.082], [10.258, 7.858, 18.238], [0.584, 10.245, 19.427], [0.33, 2.385, 22.672], [3.273, 5.307, 16.129], [8.421, 1.087, 20.375], [10.347, 0.831, 20.829], [7.332, 2.813, 20.525], [9.084, 10.486, 24.682], [3.828, 2.385, 22.673], [4.066, 2.338, 20.576], [0.336, 4.912, 22.869], [2.085, 10.486, 24.683], [0.127, 1.391, 17.271], [5.581, 2.428, 24.627], [2.756, 0.812, 20.445], [3.11, 6.429, 20.874], [2.087, 5.235, 24.683], [3.834, 1.134, 24.257], [9.081, 2.428, 24.628], [3.834, 4.912, 22.868], [5.582, 7.678, 24.63], [9.084, 3.799, 23.156], [5.541, 8.924, 20.92], [7.335, 1.135, 24.255], [3.833, 10.161, 22.869], [9.302, 9.313, 21.063], [3.617, 7.705, 19.153], [5.584, 9.049, 23.158], [3.719, 9.637, 19.73], [7.33, 2.387, 22.672], [7.658, 8.226, 19.118], [8.731, 6.395, 18.5], [9.085, 5.237, 24.682], [9.58, 6.348, 20.359], [7.335, 4.914, 22.866], [9.859, 4.573, 18.341], [9.484, 6.312, 13.97], [2.06, 7.354, 16.998], [5.79, 1.98, 16.434], [6.659, 6.853, 16.23], [2.941, 10.303, 17.923], [7.095, 2.919, 18.575], [7.314, 10.475, 14.484], [9.399, 9.746, 16.552], [7.479, 0.406, 17.848], [5.429, 9.499, 18.592], [8.163, 9.75, 13.694], [5.044, 4.326, 17.599], [5.148, 10.041, 16.138], [7.524, 2.441, 13.713], [4.648, 5.253, 13.266], [8.896, 8.723, 14.133], [6.236, 6.544, 14.924]]}, "structure_after_r2SCAN": {"cell_angstrom": [10.5, 10.5, 30.0], "elements": "Si O O Si Si O O O O Si O O O Si O Si O Si O O O O Si O Si Si Si Si O O Si O O O Si Si Si Si O O O O Si O O O Si O O O O O O O O Si O O O O O O O O O Si O Si O Si O Si O O O Hf O O Hf O Hf Hf Hf O O Hf Hf O Hf O O O Hf O Hf O O O O O Hf Hf O O Hf O Hf O O O O O O Hf Hf O O Hf O O O O O Hf O Hf O O O Hf O Hf O O O Hf Hf O O Hf O O O O Ba Ba O B O O O Ba O O B Ba Ba Ba O O O", "tags": "01111010111010101101110001110011001101001000010100111111110111100010000121221121212121122221121111212221221111211112212212112222221221121211212111111111111111111", "positions_angstrom": [[6.169, 8.598, 8.698], [0.373, 10.451, 11.878], [9.762, 3.195, 9.858], [9.44, 10.089, 11.254], [6.752, 2.084, 17.136], [3.147, 6.063, 6.939], [0.532, 3.068, 12.08], [7.966, 6.501, 6.195], [5.481, 8.021, 10.049], [1.626, 4.568, 15.69], [8.694, 4.309, 12.113], [3.481, 0.656, 8.358], [2.881, 5.088, 11.031], [1.668, 5.991, 7.629], [7.721, 6.832, 10.652], [1.436, 3.488, 6.33], [2.412, 9.564, 13.283], [1.702, 0.357, 12.665], [7.749, 8.847, 8.889], [8.219, 10.331, 12.299], [5.044, 1.149, 10.377], [1.806, 3.989, 14.158], [9.06, 3.06, 6.675], [9.16, 4.525, 7.32], [2.323, 1.757, 8.546], [9.99, 4.032, 11.246], [4.289, 4.746, 11.692], [1.739, 6.182, 10.693], [2.502, 4.258, 5.317], [5.231, 5.897, 5.539], [8.646, 7.736, 9.66], [0.294, 5.47, 10.942], [0.892, 1.212, 9.068], [1.892, 6.64, 9.109], [6.149, 6.888, 11.001], [0.738, 2.865, 13.676], [6.396, 6.218, 6.683], [5.015, 6.672, 13.716], [6.425, 4.864, 7.62], [9.197, 1.808, 7.709], [0.124, 5.208, 15.829], [5.918, 7.503, 7.538], [6.14, 3.351, 7.043], [2.119, 2.193, 6.994], [5.834, 2.175, 8.113], [2.99, 2.728, 9.677], [3.899, 4.96, 5.966], [5.954, 7.32, 12.546], [10.445, 3.09, 5.735], [4.702, 3.563, 6.294], [3.745, 7.623, 13.954], [2.041, 7.401, 11.74], [1.419, 3.233, 16.641], [9.861, 2.955, 14.502], [5.464, 5.432, 10.804], [2.241, 7.939, 13.295], [2.791, 1.043, 11.699], [9.078, 0.623, 10.062], [7.493, 2.953, 6.16], [4.465, 3.147, 11.835], [1.1, 7.475, 14.267], [9.631, 8.576, 10.634], [1.379, 1.373, 13.871], [9.209, 6.753, 8.527], [0.376, 6.528, 6.708], [5.028, 0.92, 8.777], [7.899, 2.722, 16.159], [9.854, 1.72, 9.191], [5.696, 10.062, 8.277], [9.309, 6.097, 7.078], [1.32, 4.409, 7.69], [3.777, 2.01, 10.925], [6.919, 10.332, 22.709], [0.157, 2.61, 19.62], [1.665, 2.596, 24.475], [5.169, 3.968, 23.0], [3.046, 2.897, 18.585], [1.859, 4.326, 20.912], [3.421, 6.551, 24.102], [1.751, 8.787, 20.867], [1.669, 3.966, 23.002], [5.373, 7.541, 18.987], [8.668, 9.218, 23.002], [5.245, 1.342, 20.152], [5.172, 5.406, 24.526], [6.624, 10.228, 19.675], [-0.112, 4.704, 20.085], [6.917, 7.806, 22.518], [-0.079, 6.553, 24.102], [-0.084, 7.805, 22.518], [8.669, 7.847, 24.475], [4.34, 5.988, 19.915], [1.446, 1.605, 18.249], [5.17, 10.656, 24.525], [9.774, 3.355, 16.594], [1.073, 6.425, 19.673], [6.546, 5.902, 18.654], [8.631, 3.909, 20.894], [1.666, 7.846, 24.477], [5.383, 7.52, 16.873], [1.668, 9.217, 23.004], [6.92, 6.552, 24.102], [3.414, 7.805, 22.519], [7.739, 7.027, 16.396], [-0.081, 1.303, 24.1], [-0.081, 10.33, 22.712], [-0.169, 8.257, 20.117], [5.178, 3.82, 20.928], [9.891, 7.996, 18.15], [0.17, 10.407, 19.306], [-0.085, 2.554, 22.516], [2.791, 5.544, 16.112], [8.0, 1.258, 20.224], [9.928, 1.012, 20.679], [6.904, 2.976, 20.368], [8.669, 10.656, 24.526], [3.412, 2.554, 22.516], [3.606, 2.594, 20.413], [-0.08, 5.082, 22.713], [1.67, 10.655, 24.526], [-0.263, 1.514, 17.132], [5.166, 2.597, 24.471], [2.331, 1.027, 20.288], [2.761, 6.616, 20.714], [1.672, 5.404, 24.527], [3.419, 1.303, 24.1], [8.666, 2.597, 24.471], [3.419, 5.081, 22.712], [5.166, 7.847, 24.474], [8.669, 3.968, 23.0], [5.128, 9.109, 20.778], [6.92, 1.304, 24.098], [3.418, 10.33, 22.712], [8.888, 9.477, 20.922], [3.231, 7.912, 19.034], [5.168, 9.218, 23.001], [3.335, 9.853, 19.627], [6.914, 2.557, 22.515], [7.258, 8.404, 19.003], [8.363, 6.55, 18.395], [8.67, 5.406, 24.526], [9.177, 6.5, 20.245], [6.92, 5.083, 22.71], [9.472, 4.732, 18.214], [9.272, 6.422, 13.84], [1.661, 7.62, 16.923], [5.406, 2.14, 16.258], [6.412, 7.022, 16.127], [2.529, 10.442, 17.799], [6.702, 3.099, 18.407], [7.071, 10.492, 14.386], [8.969, 9.848, 16.546], [7.065, 0.592, 17.715], [5.024, 9.682, 18.445], [7.992, 9.821, 13.638], [4.66, 4.483, 17.378], [4.722, 10.232, 15.984], [7.354, 2.451, 13.536], [4.492, 5.23, 13.216], [8.796, 8.851, 14.077], [6.029, 6.383, 14.928]]}, "run_times": ["melt and quench of 2 cells with the learned potential PET-MAD, 64 runs (161 atoms): 2,412 to 5,776 s each on 4 vCPUs (AMD EPYC, Intel Xeon).", "r²SCAN relaxation, 127 runs (161 atoms): 145 to 1,361 s each on 16 vCPUs (AMD EPYC, Intel Xeon).", "HSE06 single point, 4 runs (161 atoms): 415 to 1,049 s each on 16 vCPUs (AMD EPYC, Intel Xeon)."]}